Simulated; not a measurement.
{"formula": "AgSb4Te7", "space_group": "P-3m1", "property": "optical response and colour of a metal", "method": {"name": "r²SCAN+rVV10", "program": "dft", "known_error": "In our tests on 21 metals, its reflectance near 633 nm missed the measured one by 4 percentage points in the median, but by 19 to 28 in copper, TiN and AuAl₂, and in an earlier test by 38 in VN."}, "notes": ["The spectrum is that of independent particles, without local fields or spin–orbit coupling. The free electrons' damping isn't calculated, but taken as 0.1 eV. The transitions between bands are smeared by 0.1 eV, and their lifetimes, which would smooth peaks and dips, are left out.", "A reflectance is a flat surface's at normal incidence, and the colour is that of its mirror reflection in daylight. They and ε are means over polarisations. The film is free-standing and has that mean ε, and the sunlight is AM1.5G. The sphere is far smaller than the wavelength, and a value for a range is a mean over photon energy.", "Local fields would change ε most for light polarised perpendicular to its layers.", "The lowest plasmon is taken as the first energy at which ε₁ rises through zero with an ε₂ under 2, or under 5 if that zero is sharp. The strongest peak of energy loss can lie far higher. Over 8 eV ε₁ often grazes zero, so the plasmon can be many eV wide, and another zero could have counted. Its energy hasn't been tested against measurement."], "structure": {"cell": {"a": 4.249, "c": 23.917}, "sites": [["Ag", "1a", 0, 0, 0], ["Sb", "2d", "1/3", "2/3", 0.1475], ["Sb", "2d", "1/3", "2/3", 0.4165], ["Te", "1b", 0, 0, 0.5], ["Te", "2c", 0, 0, 0.2195], ["Te", "2d", "1/3", "2/3", 0.6552], ["Te", "2d", "1/3", "2/3", 0.9323]], "relaxed_in": "r²SCAN+rVV10", "starting_structure": "a calculated one from the Alexandria database"}, "values": {"unscreened_plasma_energy_of_free_electrons_eV": 2.05, "least_unscreened_plasma_energy_over_polarisations_eV": 1.47, "polarisation_of_plasmon_and_onset": "across c", "lowest_plasmon_eV": 16.24, "interband_onset_eV": null, "reflectance_percent": {"450 nm": 70, "550 nm": 65, "633 nm": 64, "650 nm": 63}, "permittivity_at_633_nm": {"ε1": 12, "ε2": 48}, "interband_ε2": {"0.5 eV": 43, "0.75 eV": 17, "1 eV": 12, "1.25 eV": 20, "1.5 eV": 38, "2 eV": 49, "3 eV": 21, "5 eV": 2.9}, "colour_CIELAB": {"L*": 85, "a*": 1, "b*": -3, "C*": 3}, "sunlight_absorbed_by_an_opaque_piece_percent": 39, "daylight_through_a_10_nm_film_percent": 9, "width_of_hyperbolic_range_eV": 0.0, "absorption_of_a_small_sphere_in_water_um2_per_um3": {"400 to 700 nm": 7.3, "700 to 1350 nm": 1.9}, "mean_interband_ε2_from_800_to_2500_nm": 23}, "ground_state": {"method": "r²SCAN+rVV10", "program": "dft", "energy_above_hull_meV_per_atom": 0, "magnetic_order": "none"}, "notes_on_the_results": {"notes": ["The free electrons' plasma energy is 2.05 eV (2.3 across c and 1.5 along c). The plasmon is given for light polarised across c, where the crystal conducts best. That polarisation's ε₁ first rises through zero at 0.26 eV, but with an ε₂ of 65 that is too damped to count as a plasmon. The lowest zero that is sharp, or has little loss, is the plasmon at 16.24 eV.", "Up to 8 eV, the mean ε₂ of the transitions between bands has local peaks of 49 at 2.0 eV and 5.4 at 7.4 eV. For light polarised across c, the ε₂ of the transitions between bands is already over 1 at 0.3 eV, the lowest energy that is looked at, so no onset is given. A clear window, in which it stays under 1 just above the plasmon, is looked for only where the plasmon lies under 5 eV.", "The absorption of a small sphere of it in water has no strong, clear peak between 0.5 and 5 eV, but rises to 183 μm² per μm³ by 5 eV. The sphere's plasmon needs ε₁ near −3.5 and a small ε₂.", "From 6.29 eV to 6.67 eV, ε₁ is negative for one polarisation and positive for another, and that is the widest of several such stretches. But to count as hyperbolic it has to be larger in size than ε₂ in both, and no such range is 0.05 eV wide. Within that stretch it comes nearest at 6.52 eV, where ε is −0.51 + 3.0i across c and 0.43 + 3.0i along c.", "The remaining notes are on the crystal's structure and ground state.", "The ground state's Fermi level lies about 0.3 eV below a gap of about 0.4 eV, with 1 hole between them for every 12 atoms."]}, "run_times": {"this_property": ["r²SCAN+rVV10 single point with independent-particle optics (12 atoms, 200 k-points, 197 bands, k·p interpolation between the k-points): 56 s on 16 vCPUs (AMD EPYC)."]}}